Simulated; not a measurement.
{"formula": "KSb5S8", "space_group": "Pc", "property": "spin–orbit splittings at the band edges", "method": {"name": "r²SCAN with spin–orbit coupling", "program": "dft", "known_error": "In our tests on 11 semiconductors with no atom heavier than tellurium, r²SCAN's split-off energies were typically 5% under the measured ones (in Carrier and Wei, arXiv:cond-mat/0403409), while its gaps are usually too narrow, and its spin splittings have had only one test against measurement (Sakano et al., arXiv:1205.3005)."}, "notes": ["The bands, and so the gap, were made self-consistent with spin–orbit coupling, with no atom moved.", "Coordinates of k are in the reciprocal axes of the conventional cell.", "The remaining notes are on the crystal's structure and ground state.", "The gap in r²SCAN+rVV10 is typically 20 to 30% too narrow, by our tests."], "structure": {"cell": {"a": 8.183, "b": 19.437, "c": 12.074, "beta": 131.16}, "sites": [["K", "2a", 0, 0.0507, 0], ["K", "2a", 0.0763, 0.441, 0.2703], ["Sb", "2a", 0.0549, 0.1294, 0.734], ["Sb", "2a", 0.2591, 0.2606, 0.2551], ["Sb", "2a", 0.2812, 0.2274, 0.5612], ["Sb", "2a", 0.4449, 0.3709, 0.0579], ["Sb", "2a", 0.4847, 0.0457, 0.4684], ["Sb", "2a", 0.5005, 0.4574, 0.7193], ["Sb", "2a", 0.6723, 0.1505, 0.2956], ["Sb", "2a", 0.68, 0.214, 0.0029], ["Sb", "2a", 0.8725, 0.2888, 0.8129], ["Sb", "2a", 0.9149, 0.3519, 0.5328], ["S", "2a", 0.0357, 0.1587, 0.2137], ["S", "2a", 0.0596, 0.4011, 0.8543], ["S", "2a", 0.077, 0.1105, 0.5429], ["S", "2a", 0.0961, 0.4606, 0.5517], ["S", "2a", 0.2483, 0.2781, 0.7317], ["S", "2a", 0.2973, 0.2243, 0.0818], ["S", "2a", 0.413, 0.0817, 0.9563], ["S", "2a", 0.4718, 0.4033, 0.2644], ["S", "2a", 0.513, 0.3423, 0.6034], ["S", "2a", 0.5118, 0.0355, 0.2797], ["S", "2a", 0.5509, 0.4927, 0.0547], ["S", "2a", 0.6286, 0.1972, 0.4648], ["S", "2a", 0.6517, 0.1661, 0.8058], ["S", "2a", 0.8562, 0.323, 0.0057], ["S", "2a", 0.8681, 0.0172, 0.6853], ["S", "2a", 0.914, 0.2936, 0.3518]], "relaxed_in": "r²SCAN+rVV10", "starting_structure": "a calculated one from the Materials Project"}, "values": {"r²SCAN_gap_without_the_coupling_eV": 1.79, "r²SCAN_gap_with_the_coupling_eV": 1.71, "valence_top_at": "near k = (0.25, 0, 0.17)", "conduction_bottom_at": "near k = (0.21, 0, 0.13)", "valence_spin_splitting_meV": 4, "conduction_spin_splitting_meV": 66}, "measured": ["Measured: optical gap 1.82 eV (crystalline)."], "ground_state": {"method": "r²SCAN+rVV10", "program": "dft", "energy_above_hull_meV_per_atom": 0, "magnetic_order": "none"}, "notes_on_the_results": {"notes": ["Without the coupling, neither edge is a threefold level that lies clear of the other bands, so no split-off energy is given.", "Spins at the valence edge: the band's two branches lie 3.7 meV apart. The edge lies 0.199 Å⁻¹ from the zone-boundary point k = (0.5, 0, 0), where time reversal makes them meet, and 38 meV higher than the band there. That is more than the splitting, so the edge has been moved by something else, and no linear coefficient describes it. Close to that point the band's branches part by 2αk, with α of 0.11 eV Å along [0 1 0], under 0.05 roughly along [2 0 1], and next to nothing at right angles to both, which doesn't count as the edge's.", "Spins at the conduction edge: the band's two branches lie 66 meV apart. The edge lies 0.200 Å⁻¹ from the zone-boundary point k = (0, 0, 0.5), where time reversal makes them meet, and 227 meV lower than the band there. That is more than the splitting, so the edge has been moved by something else, and no linear coefficient describes it."]}, "run_times": {"this_property": ["r²SCAN single point, 2 runs (56 atoms): 25 s (8 k-points) and 67 s (36 k-points) on 16 vCPUs.", "r²SCAN single point with band energies, 3 runs (56 atoms, 8 k-points): from 68 s (bands at 28 k-points) to 1.9 min (bands at 44 k-points) on 16 vCPUs, summing to 4.3 min.", "r²SCAN+SOC single point with band energies (56 atoms, 8 k-points, with a search for the band edges over many further k-points): 18 min on 16 vCPUs (Intel Xeon).", "Together these used 6.3 vCPU-hours."]}}